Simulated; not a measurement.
{"formula": "Ta5Ru6Cu", "space_group": "Immm", "property": "orbital make-up of the electronic states", "method": {"name": "r²SCAN, with Löwdin's projections of the states", "program": "our DFT code", "known_error": "In our tests on 61 crystals, our DFT code and VASP agreed within 0.05 eV on a centre and 1 point on a share nine times in ten, but another choice of orbitals often changes a share by 10 to 60% of itself, and typically moves a centre by 0.1 eV, or by 0.3 for an early metal's d and 0.7 for a metal's p."}, "notes": ["Our DFT code projects the states on free atoms' orbitals, made orthogonal by Löwdin's method, and our own script averages over energy, so counts and shares are approximate.", "A shell's centre is the mean energy of the middle 80% of its filled states, over all its element's atoms, and its marks are the means around their 10% and 90% points. Its count includes its share of the bonds, so a formally empty shell has one too.", "Energies are from the Fermi level, and states are counted down to −12 eV, or −17 for Ta 5d. A shell may have gaps between its marks, so its centre is a mean and needn't be a level. Weight in a distant band can pull a mark far out, and the centre too.", "Densities of states are of both spins, and are converged to about 5%, except beside narrow peaks and in dips. Those at the Fermi level are averaged over about 0.1 eV, so beside a steep edge they take in its tail.", "The rest of the states lies in shells that aren't named, such as most elements' outer s, or in no orbital, as between the atoms. Most metals' empty p shells aren't projected on, so their neighbours' counts and shares take in part of that weight.", "These states are calculated without spin–orbit coupling, which would split Ta 5d."], "values": {"filled_shells": {"Ta 5d": {"electrons_per_atom": 3.7, "centre_eV": -3.91, "lower_mark_eV": -5.9, "upper_mark_eV": -1.3}, "Ru 4d": {"electrons_per_atom": 7.3, "centre_eV": -3.67, "lower_mark_eV": -5.6, "upper_mark_eV": -1.6}, "Cu 3d": {"electrons_per_atom": 9.7, "centre_eV": -2.81, "lower_mark_eV": -4.3, "upper_mark_eV": -1.4}}, "states_at_the_fermi_level_per_eV_per_atom": 0.55, "mean_states_per_eV_per_atom_in_ranges_from_the_fermi_level": {"−1.5 to 0 eV": 0.46, "−0.3 to 0 eV": 0.32, "0 to 0.3 eV": 1.01, "0 to 1.5 eV": 1.3}, "shares_at_the_fermi_level_percent": {"Ru 4d": 58, "Ta 5d": 36, "Cu 3d": 1, "the rest": 5}, "states_at_the_fermi_level_per_eV_per_atom_of_its_element": {"Ta 5d": 0.48, "Ru 4d": 0.63, "Cu 3d": 0.051}}, "structure": {"cell": {"a": 4.412, "b": 6.256, "c": 13.212}, "sites": [["Ta", "2a", 0, 0, 0], ["Ta", "4i", 0, 0, 0.3406], ["Ta", "4j", 0.5, 0, 0.1651], ["Ru", "4h", 0, 0.251, 0.5], ["Ru", "8l", 0, 0.2489, 0.1691], ["Cu", "2d", 0.5, 0, 0.5]], "relaxed_in": "r²SCAN", "starting_structure": "a calculated one from the Alexandria database"}, "ground_state": {"method": "r²SCAN", "program": "our DFT code", "energy_above_hull_meV_per_atom": 6, "magnetic_order": "none"}, "notes_on_the_results": {"notes": ["Within 1.5 eV of the Fermi level the density of states, per eV and atom and averaged over about 0.1 eV, is highest (1.48) at +0.60 eV. Within 1.5 eV of the Fermi level it is lowest (0.19) at −0.65 eV."]}, "run_times": {"this_property": ["Our DFT code, r²SCAN single point with density of states (12 atoms, 9×9×9 k-mesh, 16×16×16 k-mesh for the density of states): 73 s on 16 vCPUs (AMD EPYC)."]}}